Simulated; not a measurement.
{"formula": "HfTi7N8", "space_group": "Fm-3m", "property": "dilute substitutional solute", "of": {"solute": "Ba"}, "method": {"name": "r²SCAN supercell, relaxed in a fixed cell and corrected for its strain", "program": "dft", "known_error": "In pure non-magnetic metals, plain r²SCAN missed 22 measured heats of solution by 0.13 eV on average and up to 0.5, 32 changes of volume by 0.6 Å³ and up to 3.8, with transition metals' the worst, and 18 bindings with a vacancy by 0.07 eV and up to 0.2, and all three heats at saturation were 0.3 to 0.7 eV too high; no compound was checked."}, "notes": ["One atom of Ba took the place of one of Ti or Hf or N in a supercell of 96 atoms that repeats every 10.5 Å, and the atoms were relaxed in the fixed cell. Each of five unlike sites was calculated.", "No site between the atoms was calculated. Each relaxation kept its starting symmetry, so a lower form with less would have been missed. Zero-point motion and the entropy of vibrations are left out.", "An element's sites are numbered in the order in which the structure lists them.", "The values leave out spin–orbit coupling."], "caution": "Some of these results are doubtful; see the notes after them.", "structure": {"cell": {"a": 8.554}, "sites": [["Hf", "4a", 0, 0, 0], ["Ti", "4b", 0.5, 0.5, 0.5], ["Ti", "24d", 0, 0.25, 0.25], ["N", "8c", 0.25, 0.25, 0.25], ["N", "24e", 0.254, 0, 0]], "relaxed_in": "r²SCAN", "starting_structure": "an ordered model of a disordered alloy, made by putting other elements into a structure from the Materials Project or the Crystallography Open Database and relaxing it with the learned potential PET-OMat"}, "values": {"replaces": "Ti", "site": ["Ti", "24d", 0, 0.25, 0.25], "heat_of_solution_from_its_element_eV": 5.87, "chemical_potential_of_the_replaced_atom_for_that_heat_from_its_element_eV": -2.13, "heat_of_solution_at_saturation_eV": 6.58, "change_of_volume_Å3_per_solute_atom": 19.1}, "ground_state": {"method": "r²SCAN", "program": "dft", "energy_above_hull_meV_per_atom": 19, "magnetic_order": "none"}, "notes_on_the_results": {"notes": ["Its heat of solution on Ti2 is 5.87 eV, counted from bcc Ba (space group Im-3m). That is for the growth of the host that favours the solute most, with a chemical potential, counted from the element at 0 K, of −2.13 eV for Ti, in equilibrium with solid TiN from the Materials Project and solid Hf₁₁N₁₂ from OQMD. It would be 6.31 eV on Hf, 7.88 eV on Ti1, 11.11 eV on N1 and 13.08 eV on N2, in the growth that favours each. So those differences aren't site preferences. In a growth in which the host is poorest in Ti, the Ba prefers the site of Ti2 to that of Hf by 0.43 eV. In a growth in which the host is poorest in Hf, the Ba prefers the site of Ti2 to that of Hf by 0.43 eV. In a growth in which the host is poorest in N, the Ba prefers the site of Ti2 to that of Hf by 0.43 eV. At saturation the heat on Ti2 is 6.58 eV, with chemical potentials, counted from the elements at 0 K, of −0.71 eV for Ba and −2.13 eV for Ti, in equilibrium with solid TiN from the Materials Project and solid BaHfN₂ from the Materials Project. The higher that is, the less dissolves.", "Relaxing moves the nearest atoms: 6 N by 0.28 Å outwards on average. By the cell's stress and the host's bulk modulus, each atom of Ba would swell the crystal by 19.1 Å³, or 196% of a mean atom's volume. For the fixed cell's strain, 0.23 eV has been taken off its energy there. For so large a misfit, larger cells changed the heats by up to 0.2 eV in our tests. No moment was put on the solute."]}, "run_times": {"this_property": ["Choice of a supercell: 2 s on 16 vCPUs (Intel Xeon).", "r²SCAN single point, 3 runs (16 atoms, 1,080 k-points): 61 to 87 s each on 4 vCPUs (AMD EPYC), summing to 3.6 min.", "r²SCAN single point, 10 runs (96 atoms): from 75 s (3×3×3 k-mesh, spin-polarised) to 6.2 min (180 k-points) on 16 vCPUs (AMD EPYC), summing to 34 min.", "r²SCAN relaxation in a fixed cell, 10 runs (96 atoms, 3×3×3 k-mesh): from 55 s (4 steps) to 4.8 min (10 steps) on 16 vCPUs (AMD EPYC), summing to 20 min.", "Together these used 15 vCPU-hours.", "Its runs, timed or not, include those on the perfect crystal, but not any shared ones behind its elements' energies and its competing phases."]}}